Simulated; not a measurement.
{"formula": "Rb2SrUTe4", "space_group": "P2/m", "property": "relaxed structure and formation energy", "method": {"name": "r²SCAN+rVV10", "program": "dft", "known_error": "On compounds of Pa to Cm in our tests, with or without rVV10, it missed over 50 measured formation enthalpies by 0.07 to 0.08 eV per atom and 147 volumes by 2.2% on average. Its competing phases and elements may have used any of our builds. Put on one zero, their energies agreed within 0.13 meV per atom in nine of ten, but about one magnetic run in fifty ended in another state."}, "notes": ["A learned potential took the relaxation's first steps, and DFT finished it. No distortion of lower symmetry was looked for, except any that an order of spins or orbitals brings, so the crystal may be unstable against one.", "The values with spin–orbit coupling rest on a further run, with no atom moved and the spins started along c. All the others leave it out. With Pa to Cm we haven't tested the coupling's effect on the formation energy against measurement, and it can differ much between functionals and between programs.", "The hull is built from a list of measured and predicted phases of these elements, in the same method. Most of those were relaxed by a learned potential and then loosely by DFT, which in a few left the potential's cell as it was.", "In our tests the cohesive energies of Th to Cm missed by up to 1 eV per atom.", "A label such as Rb1 counts that element's sites, in the structure's order.", "The formation energy is relative to bcc Rb, fcc Sr (ferromagnetic in r²SCAN+rVV10, unlike the real metal; the moments lower that metal by about 8 meV per Sr atom), α-U and trigonal Te.", "Our list of phases has no other structure of this formula, so none was compared.", "A partly filled 5f shell has several states in r²SCAN, and a calculation can end in one that is up to 0.1 eV per atom above the lowest, with another gap and another ranking of the magnetic orders.", "The moments on uranium are the spins alone, without the orbital moment, which opposes the spin and is usually as large or larger. The real moments on uranium, and their order, may be quite different, or they may vanish.", "Uranium has no stable isotope, so this crystal is radioactive.", "With spin–orbit coupling a gap in r²SCAN+rVV10 is usually too narrow, so it needn't be nearer the real one than the gap without.", "r²SCAN+rVV10 can choose the wrong magnetic order, or give one to a crystal that really has none."], "caution": "Some of these results are doubtful; see the notes after them.", "values": {"formation_energy_eV_per_atom": -1.422, "energy_above_hull_meV_per_atom": 1, "cohesive_energy_eV_per_atom": 3.88, "band_gap_eV": 0.36, "gap_is_direct": false, "least_direct_gap_eV": 0.62, "density_g_per_cm3": 5.28, "volume_Å3_per_atom": 39.61, "magnetic_order": "ferromagnetic", "kind_of_order_is_decided_in_this_method": true, "net_moment_μB_per_formula_unit": 2.0, "formation_energy_with_spin_orbit_eV_per_atom": -1.417, "band_gap_with_spin_orbit_eV": 0.0, "dimensions_of_bonding": 3, "is_polar": false, "nearest_neighbours_Å": {"U–Te": 3.04, "Sr–Te": 3.3, "Rb–Te": 3.56}, "neighbours": {"Rb1": "6 Te (4 at 3.72 and 2 at 3.78 Å) [RbTe₆ octahedron, angles 78 to 102°]", "Rb2": "6 Te (2 at 3.56 and 4 at 3.58 Å) [RbTe₆ octahedron, angles 76 to 104°]", "Sr": "6 Te at 3.30 Å [SrTe₆ octahedron, angles 83 to 97°]", "U": "6 Te (2 at 3.04 and 4 at 3.14 Å) [UTe₆ octahedron, angles 84 to 96°]", "Te1": "1 U at 3.04 Å, 2 Sr at 3.30 Å and 3 Rb (2 at 3.58 and 1 at 3.78 Å)", "Te2": "2 U at 3.14 Å, 1 Sr at 3.30 Å and 3 Rb (1 at 3.56 and 2 at 3.72 Å)"}, "lowest_mixture_of_other_formulas": [{"formula": "Rb3SrU2Te6", "space_group": "C2/m", "share_of_atoms": 0.5, "formation_energy_eV_per_atom": -1.385, "structure_is_from": "Alexandria"}, {"formula": "Rb3Sr2UTe6", "space_group": "C2/m", "share_of_atoms": 0.5, "formation_energy_eV_per_atom": -1.461, "structure_is_from": "Alexandria"}], "energy_above_that_mixture_meV_per_atom": 1}, "structure": {"cell": {"a": 8.087, "b": 4.673, "c": 8.795, "beta": 107.55}, "sites": [["Rb", "1a", 0, 0, 0], ["Rb", "1e", 0.5, 0.5, 0], ["Sr", "1f", 0, 0.5, 0.5], ["U", "1g", 0.5, 0, 0.5], ["Te", "2m", 0.2598, 0, 0.7077], ["Te", "2n", 0.2817, 0.5, 0.2961]], "relaxed_in": "r²SCAN+rVV10", "before_relaxation": {"source": "a calculated one from the Alexandria database", "space_group": "P2/m", "cell": {"a": 8.19, "b": 4.696, "c": 8.907, "beta": 107.46}, "sites": [["Rb", "1a", 0, 0, 0], ["Rb", "1e", 0.5, 0.5, 0], ["Sr", "1f", 0, 0.5, 0.5], ["U", "1g", 0.5, 0, 0.5], ["Te", "2m", 0.2596, 0, 0.705], ["Te", "2n", 0.2866, 0.5, 0.3014]]}}, "notes_on_the_results": {"notes": ["Through its 6 Te, Sr shares edges with 2 Sr and 4 U. Through its 6 Te, U shares edges with 4 Sr and 2 U. That count leaves out Rb.", "The band gap is indirect, from Γ to the zone-boundary point k = (0, 0.5, 0). Both edges of the gap belong to the majority spin. The least direct gap within one spin lies at the zone-boundary point k = (0.5, 0, −0.5). Here k is in the reciprocal axes of the conventional cell.", "With spin–orbit coupling it has no gap, as the valence and conduction bands, of both spins together, overlap by at least 0.42 eV.", "In r²SCAN+rVV10, a gap as narrow as this crystal's is often half the real one, or less."]}, "run_times": {"relaxation_and_ground_state": ["The learned potential PET-OMat, first guess at the structure, which DFT may not use (8 atoms): 11 s on 4 vCPUs (AMD EPYC).", "r²SCAN+rVV10 single point, 2 runs (8 atoms): 11 s (120 k-points, light settings) and 25 s (32 k-points, spin-polarised) on 4 vCPUs (AMD EPYC).", "r²SCAN+rVV10 single point, 10 runs (spin-polarised, light settings): from 8 s to 34 s (both of those: 8 atoms, 120 k-points) on 16 vCPUs, summing to 3.3 min.", "r²SCAN+rVV10 relaxation, 4 runs (spin-polarised): from 2.2 min (8 atoms, 120 k-points, 7 steps) to 15 min (16 atoms, 144 k-points, 2 steps) on 16 vCPUs, summing to 33 min.", "r²SCAN+rVV10 relaxation, 2 runs (spin-polarised): 4.7 min (16 atoms, 4×4×4 k-mesh, 2 steps) and 6.9 min (8 atoms, 288 k-points, 5 steps) on 32 vCPUs (AMD EPYC).", "r²SCAN+rVV10 single point, 3 runs (16 atoms, spin-polarised): from 70 s (60 k-points, light settings) to 4.6 min (4×4×4 k-mesh) on 16 vCPUs, summing to 7.5 min.", "r²SCAN+rVV10 relaxation, with its SCF unconverged, 2 runs (spin-polarised): 3.4 min (16 atoms, 3×3×3 k-mesh) and 4.6 min (8 atoms, 288 k-points, 2 steps) on 16 vCPUs.", "r²SCAN+rVV10 single point with band energies, 3 runs (8 atoms, spin-polarised): from 16 s (36 k-points, bands at 17 k-points) to 37 s (288 k-points, bands at 134 k-points) on 16 vCPUs, summing to 81 s.", "r²SCAN+rVV10+SOC single point with band energies (8 atoms, 36 k-points, bands at 17 k-points): 32 s on 16 vCPUs (Intel Xeon).", "Together these used 21 vCPU-hours."]}}